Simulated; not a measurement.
{"formula": "BaLaCl5", "space_group": "C2/c", "property": "band gap under pressure", "method": {"name": "r²SCAN+rVV10, from cells of slightly less and more volume with the shape and atoms relaxed, at 0 K", "program": "dft", "known_error": "In our tests of r²SCAN on nine mostly stiff crystals without moments, the gap's dE/d ln V was on average 1.0 eV from the measured one and its dE/dP 7 meV per GPa, though a soft crystal's error per GPa can be many times that."}, "notes": ["The remaining notes are on the crystal's structure and ground state.", "The gap of a halide in r²SCAN+rVV10 is typically 25 to 35% too narrow, by our tests."], "caution": "The crystal's structure or ground state is in some doubt; see the notes after the results.", "values": {"gap_slope_with_pressure_meV_per_GPa": null, "gap_slope_with_log_volume_eV": null, "least_direct_gap_slope_with_log_volume_eV": -1.75, "hydrostatic_bulk_modulus_GPa": 40.5}, "structure": {"cell": {"a": 5.559, "b": 19.661, "c": 6.95, "beta": 92.97}, "sites": [["Ba", "4e", 0, 0.1747, 0.25], ["La", "4e", 0, 0.4213, 0.25], ["Cl", "4e", 0, 0.8691, 0.25], ["Cl", "8f", 0.0063, 0.3074, 0.9918], ["Cl", "8f", 0.2484, 0.464, 0.6049]], "relaxed_in": "r²SCAN+rVV10", "starting_structure": "a calculated one from the Alexandria database"}, "ground_state": {"method": "r²SCAN+rVV10", "program": "dft", "energy_above_hull_meV_per_atom": 10, "band_gap_eV": 4.46, "magnetic_order": "none"}, "notes_on_the_results": {"notes": ["With 2% less and more volume (steps of 0.02 in ln V), and the shape and atoms relaxed, the pressure changes by +0.85 and −0.77 GPa, which is a bulk modulus of 40.5 GPa. Each 1% of volume changes a by 0.27%, b by 0.32% and c by 0.42%, and the angles too.", "The r²SCAN+rVV10 gap changes by +24 meV when squeezed and by −37 meV when stretched. Those make no single slope, as the bottom of the conduction bands moves to another k-point when squeezed. The squeezed side alone gives a dE/d ln V of −1.18 eV and the stretched side −1.86, and neither counts as a result.", "The least direct gap changes by +34 meV when squeezed and by −36 meV when stretched, so its dE/d ln V is −1.75 eV and its dE/dP is 43.3 meV per GPa.", "The remaining notes are on the crystal's structure and ground state.", "Learned potentials relaxed some other structures of this formula and put them higher, and DFT didn't calculate them, so one may still be lower."]}, "run_times": {"this_property": ["r²SCAN+rVV10 relaxation in a fixed cell, 9 runs (14 atoms, 108 k-points): from 11 s (3 steps) to 33 s (5 steps) on 16 vCPUs, summing to 2.9 min.", "r²SCAN+rVV10 single point with band energies, 3 runs (14 atoms, 36 k-points): from 9 s (bands at 22 k-points) to 11 s (bands at 40 k-points) on 16 vCPUs (Intel Xeon), summing to 30 s.", "Together these used 54 vCPU-minutes."]}}